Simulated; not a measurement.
{"formula": "Li2MgPdF6", "space_group": "P1", "property": "relaxed structure and formation energy", "method": {"name": "r²SCAN", "program": "dft", "known_error": "On oxides and halides in our tests, it missed measured formation enthalpies by 0.07 eV per atom and volumes by 1% on average. Its competing phases and elements may have used any of our builds. Put on one zero, their energies agreed within 0.13 meV per atom in nine of ten, but about one magnetic run in fifty ended in another state."}, "notes": ["A learned potential took the relaxation's first steps, and DFT finished it. No distortion of lower symmetry was looked for, except any that an order of spins or orbitals brings, so the crystal may be unstable against one.", "The hull is built from a list of measured and predicted phases of these elements, in the same method. Most of those were relaxed by a learned potential and then loosely by DFT, which in a few left the potential's cell as it was.", "In our tests the cohesive energies of 22 transition metals missed by 0.4 eV per atom on average, and a compound carries its elements' errors in proportion.", "A label such as Li1 counts that element's sites, in the structure's order.", "The formation energy is relative to bcc Li, hcp Mg, fcc Pd (ferromagnetic in r²SCAN, unlike the real metal; the moments lower that metal by about 10 meV per Pd atom) and F₂ molecules.", "Our list of phases has no other structure of this formula, so none was compared.", "In our tests on compounds of Rh, Ir, Pd, Pt or Au with oxygen or a halogen, the gap in r²SCAN was typically 30 to 50% narrower than HSE06's, which may itself be too wide."], "values": {"formation_energy_eV_per_atom": -2.772, "energy_above_hull_meV_per_atom": 71, "cohesive_energy_eV_per_atom": 4.2, "band_gap_eV": 1.69, "gap_is_direct": false, "least_direct_gap_eV": 1.75, "density_g_per_cm3": 3.8, "volume_Å3_per_atom": 11.31, "magnetic_order": "none", "dimensions_of_bonding": 3, "is_polar": true, "nearest_neighbours_Å": {"Li–F": 1.82, "Mg–F": 1.93, "Pd–F": 1.97}, "neighbours": {"Li1": "5 F (4 at 1.82 to 1.98 and 1 at 2.51 Å) [1 more F at 2.91 Å]", "Li2": "5 F (4 at 1.83 to 2.02 and 1 at 2.61 Å) [1 more F at 3.05 Å]", "Mg": "6 F at 1.93 to 2.04 Å [MgF₆ octahedron, angles 80 to 102°]", "Pd": "4 F (1 at 1.97, 2 at 1.98 and 1 at 2.02 Å) [PdF₄ square, angles 85 to 95°]", "F1 and F2": "2 Li at 1.82 to 1.95 Å and 1 Mg at 1.93 to 1.94 Å", "F3 and F4": "1 Pd at 1.97 to 2.02 Å, 2 Li (1 at 1.98 to 2.02 and 1 at 2.51 to 2.61 Å) and 1 Mg at 2.01 to 2.04 Å", "F5 and F6": "1 Li at 1.90 to 1.94 Å, 1 Pd at 1.98 Å and 1 Mg at 2.01 to 2.02 Å"}, "shortest_distances_of_other_pairs_Å": {"Li–Mg": 2.95, "Li–Pd": 2.96, "Li–Li": 3.41, "Mg–Pd": 3.53}, "lowest_mixture_of_other_formulas": [{"formula": "LiF", "space_group": "Fm-3m", "share_of_atoms": 0.4, "formation_energy_eV_per_atom": -3.171, "structure_is_from": "the Materials Project"}, {"formula": "MgF2", "space_group": "P4_2/mnm", "share_of_atoms": 0.3, "formation_energy_eV_per_atom": -3.835, "structure_is_from": "the Materials Project"}, {"formula": "PdF2", "space_group": "Pa-3", "share_of_atoms": 0.3, "formation_energy_eV_per_atom": -1.412, "structure_is_from": "the Materials Project"}], "energy_above_that_mixture_meV_per_atom": 71}, "structure": {"cell": {"a": 4.878, "b": 5.212, "c": 5.438, "alpha": 111.41, "beta": 116.41, "gamma": 90.06}, "sites": [["Li", "1a", 0, 0, 0], ["Li", "1a", 0.4566, 0.5052, 0.011], ["Mg", "1a", 0.25, 0.8752, 0.5384], ["Pd", "1a", 0.7501, 0.3693, 0.5451], ["F", "1a", 0.2185, 0.7296, 0.1432], ["F", "1a", 0.2802, 0.1325, 0.9166], ["F", "1a", 0.5158, 0.6267, 0.722], ["F", "1a", 0.6654, 0.1197, 0.7129], ["F", "1a", 0.8437, 0.6271, 0.3881], ["F", "1a", 0.9796, 0.124, 0.3651]], "relaxed_in": "r²SCAN", "before_relaxation": {"source": "a calculated one from the Alexandria database", "space_group": "P1", "cell": {"a": 4.972, "b": 5.302, "c": 5.544, "alpha": 111.42, "beta": 115.95, "gamma": 90.06}, "sites": [["Li", "1a", 0, 0, 0], ["Li", "1a", 0.4601, 0.5047, 0.0126], ["Mg", "1a", 0.2529, 0.8761, 0.5389], ["Pd", "1a", 0.7534, 0.3707, 0.5462], ["F", "1a", 0.2224, 0.7326, 0.1482], ["F", "1a", 0.2806, 0.1296, 0.9127], ["F", "1a", 0.521, 0.6295, 0.7223], ["F", "1a", 0.6657, 0.1232, 0.7133], ["F", "1a", 0.849, 0.6254, 0.3889], ["F", "1a", 0.9798, 0.1227, 0.3665]]}}, "notes_on_the_results": {"notes": ["Through its 5 F, Li1 shares edges with 2 Mg, and corners with 4 Li (Li–F–Li 108 to 132°), 1 Mg and 3 Pd. Through its 5 F, Li2 shares edges with 1 Mg and 1 Pd, and corners with 4 Li (Li–F–Li 108 to 132°), 3 Mg and 1 Pd. Through its 6 F, Mg shares edges with 3 Li, and corners with 4 Li and 4 Pd. Through its 4 F, Pd shares an edge with 1 Li, and corners with 4 Li and 4 Mg.", "The PdF₂ in the mixture lies 2 meV per atom below its usual form, which is in space group P4_2/mnm (COD 2310524).", "No moments survive from a start with parallel spins.", "The band gap is indirect, from the zone-boundary point k = (0, 0, 0.5) to a point near k = (0.29, 0.5, −0.43). The least direct gap lies at a point near k = (0.12, −0.43, 0.49). Here k is in the reciprocal axes of the conventional cell."]}, "run_times": {"relaxation_and_ground_state": ["The learned potential PET-MAD, first guess at the structure, which DFT may not use (10 atoms): 12 s on 4 vCPUs (Intel Xeon).", "r²SCAN single point (10 atoms, 100 k-points, spin-polarised): 21 s on 4 vCPUs (Intel Xeon).", "r²SCAN single point (10 atoms, 392 k-points): 5 s on 16 vCPUs (AMD EPYC).", "r²SCAN relaxation (10 atoms, 100 k-points, 5 steps): 12 s on 16 vCPUs (Intel Xeon).", "r²SCAN single point with band energies (10 atoms, 100 k-points, bands at 303 k-points): 6 s on 16 vCPUs (AMD EPYC).", "r²SCAN single point with band energies (10 atoms, 100 k-points, bands at 60 k-points): 22 s on 4 vCPUs (Intel Xeon).", "Together these used 9.8 vCPU-minutes."]}}